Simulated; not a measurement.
{"formula": "Ta3N5", "space_group": "Cmcm", "property": "a dopant's or impurity's charge states, levels and formation energy", "of": {"defect": "interstitial K"}, "series": ["Guests between the atoms in Ta3N5 (Cmcm)", "K between the atoms in different crystals"], "results": {"r²SCAN": {"method": {"name": "r²SCAN supercell at one k-point, searched from several starting structures in PBEsol, corrected for its size, and set against HSE06's band edges, with the energies of the states that are stable or nearly so from a larger supercell of 160 atoms", "program": "VASP 6.6.1 for the supercells and the alignment of the band edges, and our DFT code for the host's permittivities, gap in HSE06 and competing phases, with our own scripts for the search, the relaxations and the size correction", "known_error": "As it's run here, against 10 measured levels of interstitials (all in Si or Ge), this method was 0.08 eV off on average, or 7% of the gap (18% at worst), where guessing mid-gap is 27% off. Any that it didn't find in the gap (2) count as at its edge. That passed our mark. The tests of the method as it's run here weren't blind: the calculation, and our rules for which values count, were refined after results on those cases had been seen, though nothing was fitted to them. Formation energies were checked only for 8 interstitial 3d metals in Si, and were 0.43 eV (16%) from measured ones on average, and mostly too low.", "formation_energies": "They are VASP's, all lowered by 0.01 eV, which is our DFT code's difference from it on single points at a charge of +1, each with its own elements. That is because VASP's PAW files here are lighter."}, "values": {"host_band_gap_in_HSE06_eV": 2.27, "stable_charges": [1, 0], "transition_levels": [{"charges": "+1/0", "rests_on": "a hydrogen-like model with r²SCAN's band mass", "above_valence_band_eV": 2.27, "below_conduction_band_eV": 0.0, "kind": "shallow donor"}], "formation_energy_with_fermi_level_at_valence_band_top_eV": {"+1": -0.26, "0": 2.01}, "formation_energy_with_fermi_level_in_mid_gap_eV": 0.88, "growth_for_these_energies": {"chemical_potentials_from_elements_at_0_K_eV": {"K": -0.75}, "in_equilibrium_with": ["solid KTaN₂ from the Materials Project", "solid TaN from the Materials Project"]}}, "bader_charges": {"method": "Bader's partition of r²SCAN's density in our DFT code, on VASP's structures and spins, in units of e. They are usually much smaller than formal charges.", "by_the_cell's_charge": {"+1": {"guest": 0.7, "nearest_neighbours": [{"element": "Ta", "count": 2, "mean_charge": 2.7, "in_the_perfect_crystal": 2.73}, {"element": "N", "count": 9, "mean_charge": -1.63, "in_the_perfect_crystal": -1.62}]}}}, "second_code": {"method": "Our DFT code repeated the stable states in r²SCAN as single points on VASP's structures and spins, with its own PAW files and its own energies of the elements. It then searched each for a lower electronic state, with the spin free and the atoms held. The structures, the band edges, any change in a larger supercell and any hydrogen-like estimate are taken from the first calculation, so those aren't checked.", "formation_energy_from_the_elements_in_mid_gap": {"VASP_eV": 0.14, "dft_eV": 0.12, "difference_as_percent": -7.4}, "search_by_charge": {"+1": "It found no state more than 0.05 eV lower."}}}, "HSE06": {"method": {"name": "HSE06 supercell at one k-point, with the atoms relaxed from where r²SCAN left them after a search in PBEsol, and corrected for its size, with r²SCAN's changes of energy in a larger supercell of 160 atoms", "program": "Our DFT code, after the semilocal runs in VASP 6.6.1, with our own scripts for the search, the relaxations and the size correction", "known_error": "As it's run here, against 9 measured levels of interstitials (all in Si or Ge), this method was 0.13 eV off on average, or 12% of the gap (28% at worst), where guessing mid-gap is 26% off. Any that it didn't find in the gap (2) count as at its edge. That missed our pass mark, since it lacked over a fifth of the levels. It gave no value for 1 more. The tests of the method as it's run here weren't blind: the calculation, and our rules for which values count, were refined after results on those cases had been seen, though nothing was fitted to them."}, "values": {"host_band_gap_eV": 2.27, "stable_charges": [1, 0], "transition_levels": [{"charges": "+1/0", "rests_on": "a hydrogen-like model with r²SCAN's band mass", "above_valence_band_eV": 2.27, "below_conduction_band_eV": 0.0, "kind": "shallow donor"}]}, "second_code": {"method": "For a random sample, VASP repeated this study in HSE06 with its own PAW files, from the same structures of r²SCAN's, which it relaxed. It shares the host's gap, the step from the supercell's k-point to the valence-band top, the permittivity and r²SCAN's changes in a larger supercell. It tried only the spins that r²SCAN had, and made no search for a lower state.", "formation_energy_from_the_elements_in_mid_gap": {"dft_eV": 0.34, "VASP_eV": 0.31, "difference_as_percent": -9.4}, "result": "Neither code has a settled deep level."}}, "DD-RSH-CAM": {"method": {"name": "DD-RSH-CAM supercell at one k-point, with the atoms relaxed from where r²SCAN left them after a search in PBEsol, and corrected for its size, with r²SCAN's changes of energy in a larger supercell of 160 atoms", "program": "Our DFT code, after the semilocal runs in VASP 6.6.1, with our own scripts for the search, the relaxations and the size correction", "known_error": "As it's run here, against 9 measured levels of interstitials (all in Si or Ge), this method was 0.23 eV off on average, or 20% of the gap (54% at worst), and mostly too high, where guessing mid-gap is 26% off. Any that it didn't find in the gap (2) count as at its edge. That missed our pass mark, since it lacked over a fifth of the levels. It gave no value for 1 more. The tests of the method as it's run here weren't blind: the calculation, and our rules for which values count, were refined after results on those cases had been seen, though nothing was fitted to them."}, "values": {"host_band_gap_eV": 2.31, "stable_charges": [1, 0], "transition_levels": [{"charges": "+1/0", "rests_on": "a hydrogen-like model with r²SCAN's band mass", "above_valence_band_eV": 2.31, "below_conduction_band_eV": 0.0, "kind": "shallow donor"}]}, "second_code": {"method": "For a random sample, VASP repeated this study in DD-RSH-CAM with its own PAW files, from the same structures of r²SCAN's, which it relaxed. It shares the host's gap, the step from the supercell's k-point to the valence-band top, the permittivity and r²SCAN's changes in a larger supercell. It tried only the spins that r²SCAN had, and made no search for a lower state.", "result": "Neither code has a settled deep level."}}}, "agreement": "The functionals r²SCAN, HSE06 and DD-RSH-CAM agree that this defect can turn positive (a donor level), and that it is stable at a charge of +1 and 0. A level counts here however deep it is, and needn't dope the crystal. The one level that can be compared is (+1/0): r²SCAN, HSE06 and DD-RSH-CAM make it shallow by the same hydrogen-like model, and differ by under 1% of the gap. These results aren't independent: the hybrids start from r²SCAN's structures and spins, or from each other's, and try no other charge, and r²SCAN takes HSE06's band edges.", "formation_energy_from_the_elements_in_mid_gap": {"about": "The guest comes from its element at 0 K, and any atom that it replaces returns to its own, so no compound limits their chemical potentials. The Fermi level is in the middle of HSE06's gap, and each method has its own lowest charge there. The elements have r²SCAN's structures and magnetic orders in each method, but for weak moments and moves worth under 0.05 eV, and any change that r²SCAN found in a larger supercell is added in each. Unless it's noted otherwise, the r²SCAN and rev-vdW-DF2 values are VASP's, shifted by our DFT code's difference from it on single points in r²SCAN. The HSE06 value comes from the same code and supercells as its levels, with no dispersion forces. The rev-vdW-DF2 value comes from single points in VASP on r²SCAN's structures and spins, at each charge within 0.5 eV of the lowest in r²SCAN. HSE06's and rev-vdW-DF2's formation energies haven't been checked against measurements.", "r²SCAN": {"program": "VASP, shifted towards our DFT code", "charge": 1, "energy_eV": 0.12}, "HSE06": {"program": "our DFT code", "charge": 1, "energy_eV": 0.34, "by_charge_with_fermi_level_at_valence_band_top_eV": {"+1": -0.79}}, "rev-vdW-DF2": {"program": "VASP, shifted towards our DFT code", "charge": 1, "energy_eV": -0.01}, "agreement": {"on_the_sign": "too near zero to tell", "spread_eV": 0.35, "spread_as_percent_of_the_mean_size": 223}}, "explaining_quantities": {"about": "These are for the first supercell, and the charges that came out stable, except those whose energy is only an estimate. Each functional relaxes from the last one's structure, and stops once it's predicted to gain under 8 meV more (16 in r²SCAN, after its first step), so distances may be a few hundredths of an Å off its own minimum, or still the last one's. One k-point can split bonds that should be equal, by as much as 6% for a soft centre in a narrow gap, and so a splitting of that size doesn't show a real distortion. A guest's move off its site may be false too. Orbitals are Kohn–Sham ones at the supercell's one k-point, which misses the band edges, and count from that functional's own valence-band top with no correction for the cell's charge, so they aren't transition levels. The nearest atoms needn't all be bonded.", "host_band_edges_on_r²SCAN's_structure_with_the_mean_potentials_aligned": {"r²SCAN": {"valence_band_top_eV": 0.0, "conduction_band_bottom_eV": 1.58}, "HSE06": {"valence_band_top_eV": -0.42, "conduction_band_bottom_eV": 1.85}}, "host_static_permittivity_in_r²SCAN_principal_values": [33.6, 38.1, 57.0], "r²SCAN": {"moments_and_shares": "within VASP's atomic spheres", "by_charge": {"+1": {"no_atom_moved_in_this_functional": true, "nearest_atoms_Å": {"N": [2.51, 2.51, 2.51, 2.51, 2.63, 2.63, 2.73, 3.03, 3.04], "Ta": [2.96, 2.97, 3.11]}, "largest_move_of_a_host_atom_Å": 0.12, "the_cell's_moment_μB": 0, "highest_filled_orbital": {"eV": -0.27, "percent_on_the_guest": 0}, "lowest_empty_orbital": {"eV": 2.05, "percent_on_the_guest": 0}}}}, "HSE06": {"moments_and_shares": "Hirshfeld's and Voronoi's, in our DFT code", "by_charge": {"+1": {"nearest_atoms_Å": {"N": [2.51, 2.51, 2.52, 2.52, 2.63, 2.63, 2.73, 3.03, 3.03], "Ta": [2.97, 2.98, 3.1]}, "largest_move_of_a_host_atom_Å": 0.13, "the_cell's_moment_μB": 0, "highest_filled_orbital": {"eV": -0.29, "percent_on_the_guest": 0}, "lowest_empty_orbital": {"eV": 2.76, "percent_on_the_guest": 0}}}}, "DD-RSH-CAM": {"moments_and_shares": "Hirshfeld's and Voronoi's, in our DFT code", "by_charge": {"+1": {"nearest_atoms_Å": {"N": [2.51, 2.51, 2.51, 2.51, 2.63, 2.63, 2.73, 3.03, 3.03], "Ta": [2.97, 2.98, 3.1]}, "largest_move_of_a_host_atom_Å": 0.13, "the_cell's_moment_μB": 0, "highest_filled_orbital": {"eV": -0.29, "percent_on_the_guest": 0}, "lowest_empty_orbital": {"eV": 2.8, "percent_on_the_guest": 0}}}}}, "structure": {"host": {"relaxed_in": "r²SCAN", "relaxed_by": "our DFT code", "cell": {"a": 3.872, "b": 10.262, "c": 10.298}, "sites": [["Ta", "4c", 0, 0.1966, 0.25], ["Ta", "8f", 0, 0.1334, 0.56], ["N", "4c", 0, 0.763, 0.25], ["N", "8f", 0, 0.047, 0.1187], ["N", "8f", 0, 0.3079, 0.0741]], "starting_structure": "a measured one from the Crystallography Open Database"}, "defect_in_r²SCAN": {"supercell_vectors_Å": [[0.0, -10.262, 0.0], [0.0, 0.0, 10.298], [-9.681, -5.131, 0.0]], "the_16_nearest_atoms_from_the_guest_by_charge_Å": {"+1": [["N", -2.03, 0.55, 1.37], ["N", 2.03, 0.56, 1.37], ["N", -2.03, 0.56, -1.37], ["N", 2.03, 0.56, -1.37], ["N", 0.0, -1.89, 1.83], ["N", 0.0, -1.88, -1.83], ["N", 0.01, 2.73, 0.0], ["Ta", 2.03, 2.15, 0.0], ["Ta", -2.05, 2.15, -0.01], ["N", 1.91, -2.35, 0.0], ["N", -1.92, -2.35, 0.0], ["Ta", -0.01, -3.11, 0.0], ["Ta", -1.97, -1.32, 2.02], ["Ta", -1.97, -1.32, -2.02], ["Ta", 1.97, -1.31, 2.02], ["Ta", 1.98, -1.31, -2.02]]}}}, "notes": {"on all the methods": ["Charges from +1 to −1 were calculated, in a supercell of 80 atoms whose images lie 10.3 Å apart. There, at one mean-value k-point, away from Γ, VASP relaxed 32 defect structures with PBEsol, and then, with r²SCAN, the best at each charge that the defect held. A relaxation stops, often at its first step in the second functional, once it is predicted to gain under 4 meV more in the first or 8 meV in the second (16 after its first step), and that gain is counted. One that runs out of steps may have up to 50 meV left. The size correction (after Kumagai and Oba) uses a static permittivity of 34 to 57 by axis. Of the structures in PBEsol, 16 began from random places, at a charge of +1. An earlier best structure at each such charge was also relaxed further in PBEsol, towards a tolerance of 0.2 meV. Where PBEsol left other forms near the best there, the lowest few were relaxed in r²SCAN too. That stage found no clearly lower state that is counted.", "Only its likeliest places and some random ones were calculated, so a lower one may have been missed.", "A guest that takes a host atom's site, and leaves that atom between the others, can count as this defect too, but the search often misses such forms. The values aren't compared with those of the two as separate defects, which may cost less.", "Only the nearest neighbours are listed, so longer bonds may be left out.", "Every value leaves out spin–orbit coupling, which in r²SCAN hardly changes the host's gap.", "The host was relaxed with its symmetry kept. On a coarser k-mesh that both codes took, VASP's gap with the supercell's PAW files differs from our DFT code's in HSE06 by −0.074 eV (−3.2%), and in DD-RSH-CAM by −0.147 eV (−6.4%). The conduction-band bottom is set by our DFT code's gap, so depths below it from VASP's cells would change by as much against VASP's own.", "DD-RSH-CAM's share of exact exchange comes from the electronic permittivity in r²SCAN, and wasn't made self-consistent. Fitted to the screening in the random-phase approximation on r²SCAN's bands, its inverse range is 1.43 Å⁻¹.", "The search can still miss a lower structure. In 91 settled defects of a random sample, twelve further random starting structures at each charge that they held lowered the least energy at some Fermi level by over 0.1 eV in 11, in r²SCAN's first supercell. The median of those falls was 0.4 eV (17% of the gap), and the largest 1.9 eV. Counting unstable charges too, 27 of 424 states fell by over 0.1 eV. This record's search had one more round than was tested there, and how often that still misses a structure wasn't measured.", "To scale any error here, 0.1 eV is 4.4% of this crystal's gap in HSE06. The tests and other runs of ours that the methods' notes cite mostly used earlier builds of the programs."], "on r²SCAN": ["Aligned by the mean electrostatic potential, HSE06's valence-band top lies 0.42 eV below r²SCAN's, and its conduction-band bottom 0.26 eV above r²SCAN's, whose gap is 1.58 eV with the supercell's settings. Unless it is said below, a deep level stays put while those edges move, so its depth changes by that edge's shift.", "With r²SCAN, VASP also relaxed the states that are stable or nearly so in a larger supercell, of 160 atoms whose images lie 12.9 Å apart, and corrected them likewise. That changed their energies by −0.04 eV at +1. The results include those changes, while the structures are the first cell's. Any other charge takes the change of the nearest one that was repeated. Counting from the valence-band top, the first cell alone gave (+1/0) shallow, under 0.01 eV from the conduction-band bottom by a hydrogen-like model.", "The level (+1/0) is shallow: no deeper state of its electron was found by a search that began in PBEsol, and a hydrogen-like model with a calculated band mass of 0.46 free-electron masses binds it by under 0.01 eV.", "At a charge of +1, it has 9 N at 2.51 to 3.04 Å and 2 Ta at 2.96 Å.", "By these energies the crystal can't form from N₂ at 1000 K and 1 bar (−1.03 eV for N), so the growth that needs the least of that gas is taken, whether or not it is the best. From its element at 0 K, whatever else that would form, it costs 0.75 eV less.", "With the Fermi level less than 0.26 eV above the valence-band top its energy is below zero, so it would form until it had pushed the Fermi level back.", "The chemical potentials rest on energies at 0 K in r²SCAN, by our DFT code, of the elements, the host and any competing phases, each relaxed within its symmetry and searched for lower magnetic states in small cells. Those phases were picked from lists of known and predicted crystals by earlier calculations and learned potentials' estimates, so one may have been missed. Unmeasured cells that seem to be only the host with a little of the guest weren't counted.", "The potentials depend on a compound of which our lists have no measured structure. If it isn't really so stable, the defect would usually cost less."], "on HSE06": ["Our DFT code then relaxed the perfect cell and two of the defect's structures in HSE06, on the same lattice. The perfect cell's atoms moved by up to 0.01 Å, which gained 0.03 eV, and the defect's structures were given the same moves beforehand. The valence-band top and the gap of 2.27 eV are HSE06's by our DFT code for the crystal's own cell, whose atoms were relaxed likewise, but on a k-mesh and with its symmetry kept. That hardly changed the gap.", "At each structure's end our DFT code searched for a lower electronic state, with the net spin free. The atoms were held in that search, so it can miss a state that is lower only once they have moved. For the states that count it found none more than 0.03 eV lower.", "With r²SCAN, VASP also relaxed the states that are stable or nearly so in a larger supercell, of 160 atoms whose images lie 12.9 Å apart, and corrected them likewise. That changed their energies by −0.04 eV at +1. HSE06 wasn't run in that cell, and its energies at those charges are given the same changes. Any other charge takes the change of the nearest one that was repeated.", "As the Fermi level rises through the gap, the defect's charge goes from +1 to 0. (+1/0) is shallow: no deeper state of its electron was found, and a hydrogen-like model with a calculated band mass of 0.46 free-electron masses binds it by under 0.01 eV. No negative state was found to be stable in the gap.", "Counting from the valence-band top, the study from r²SCAN's energies, in the same gap, has (+1/0) shallow, under 0.01 eV from the conduction-band bottom by a hydrogen-like model.", "At a charge of +1, it has 9 N at 2.51 to 3.03 Å and 2 Ta at 2.97 Å.", "In HSE06 some of the charge is in a band at a charge of 0, so that state is left out.", "The defect's own relaxation in HSE06 gained 0.01 eV at +1.", "These further numbers aren't settled. A state at a charge of 0 isn't counted, since some of the charge is in a band. If it is counted, then by HSE06's own states, at +1 and 0, (+1/0) lies 0.31 eV inside the conduction band. The energy of so spread an electron depends on the cell. At its one k-point, the perfect crystal's lowest empty level lies 0.55 eV above the conduction-band bottom, and the electron gains up to 0.13 eV by exchange with itself.", "A shallow level's depth isn't the hybrid's own, since the model takes the mass and permittivity that the study in r²SCAN used."], "on DD-RSH-CAM": ["Our DFT code then relaxed the perfect cell and two of the defect's structures in DD-RSH-CAM, on the same lattice. The perfect cell's atoms moved by up to 0.01 Å, which gained 0.04 eV, and the defect's structures were given the same moves beforehand. The valence-band top and the gap of 2.31 eV are DD-RSH-CAM's by our DFT code for the crystal's own cell, whose atoms were relaxed likewise, but on a k-mesh and with its symmetry kept. That widened the gap by 0.01 eV. DD-RSH-CAM's share of exact exchange falls from 100% at short range to 11% at long range, which is the inverse of the crystal's electronic permittivity, and is half way between at 0.3 Å. Where a band edge is made of d levels whose shell isn't full, DD-RSH-CAM's gap can be far too wide: by 1 to 3 eV in the monoxides from MnO to NiO (Liu et al., 2020, J. Phys.: Condens. Matter 32, 015502). In our tests it is 0.7 eV too wide in TiO₂, whose shell is empty, and in LiCoO₂, whose cobalt has no moment, it is 6.5 eV where HSE06 gives 4.2.", "At each structure's end our DFT code searched for a lower electronic state, with the net spin free. The atoms were held in that search, so it can miss a state that is lower only once they have moved. For the states that count it found none more than 0.03 eV lower.", "With r²SCAN, VASP also relaxed the states that are stable or nearly so in a larger supercell, of 160 atoms whose images lie 12.9 Å apart, and corrected them likewise. That changed their energies by −0.04 eV at +1. DD-RSH-CAM wasn't run in that cell, and its energies at those charges are given the same changes. Any other charge takes the change of the nearest one that was repeated.", "As the Fermi level rises through the gap, the defect's charge goes from +1 to 0. (+1/0) is shallow: no deeper state of its electron was found, and a hydrogen-like model with a calculated band mass of 0.46 free-electron masses binds it by under 0.01 eV. No negative state was found to be stable in the gap.", "Counting from the valence-band top, the study from r²SCAN's energies, in HSE06's gap of 2.3 eV, has (+1/0) shallow, under 0.01 eV from the conduction-band bottom by a hydrogen-like model.", "At a charge of +1, it has 9 N at 2.51 to 3.03 Å and 2 Ta at 2.97 Å.", "In DD-RSH-CAM some of the charge is in a band at a charge of 0, so that state is left out.", "The defect's own relaxation in DD-RSH-CAM gained 0.01 eV at +1.", "These further numbers aren't settled. A state at a charge of 0 isn't counted, since some of the charge is in a band. If it is counted, then by DD-RSH-CAM's own states, at +1 and 0, (+1/0) lies 0.23 eV inside the conduction band. The energy of so spread an electron depends on the cell. At its one k-point, the perfect crystal's lowest empty level lies 0.55 eV above the conduction-band bottom, and the electron gains up to 0.19 eV by exchange with itself.", "A shallow level's depth isn't the hybrid's own, since the model takes the mass and permittivity that the study in r²SCAN used."]}, "run_times": ["HSE06 single point, with a search for lower states, in our DFT code (80 atoms): 618 s on 8 vCPUs (AMD EPYC).", "HSE06 relaxation, with a search for lower states, in our DFT code, 3 runs (80 to 81 atoms): 414 to 1,902 s each on 8 vCPUs (AMD EPYC, Intel Xeon).", "HSE06 band edges of the host in our DFT code (16 atoms): 33 s on 16 vCPUs (AMD EPYC).", "HSE06 relaxation of the host's own cell in our DFT code (16 atoms): 104 s on 8 vCPUs (AMD EPYC).", "HSE06 band edges of the host in our DFT code (16 atoms): 78 s on 8 vCPUs (AMD EPYC).", "DD-RSH-CAM single point, with a search for lower states, in our DFT code (80 atoms): 937 s on 8 vCPUs (AMD EPYC).", "DD-RSH-CAM relaxation, with a search for lower states, in our DFT code, 3 runs (80 to 81 atoms): 778 to 7,331 s each on 8 vCPUs (AMD EPYC, Intel Xeon).", "DD-RSH-CAM band edges of the host in our DFT code (16 atoms): 43 s on 16 vCPUs (AMD EPYC).", "DD-RSH-CAM relaxation of the host's own cell in our DFT code (16 atoms): 138 s on 8 vCPUs (AMD EPYC).", "DD-RSH-CAM band edges of the host in our DFT code (16 atoms): 245 s on 8 vCPUs (Intel Xeon).", "HSE06 single point of a reference in our DFT code (1 atoms): 30 s on 8 vCPUs (AMD EPYC).", "r²SCAN single point, with a search for lower states, in our DFT code, 2 runs (80 to 81 atoms): 58 to 90 s each on 8 vCPUs (AMD EPYC).", "r²SCAN single point of a reference in our DFT code (1 atoms): 5 s on 8 vCPUs (AMD EPYC)."]}